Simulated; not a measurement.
{"formula": "Zr6ZnGa", "space_group": "P4/mmm", "property": "optical response and colour of a metal", "method": {"name": "r²SCAN", "program": "dft", "known_error": "In our tests on 21 metals, its reflectance near 633 nm missed the measured one by 4 percentage points in the median, but by 19 to 28 in copper, TiN and AuAl₂, and in an earlier test by 38 in VN."}, "notes": ["The spectrum is that of independent particles, without local fields or spin–orbit coupling. The free electrons' damping isn't calculated, but taken as 0.1 eV. The transitions between bands are smeared by 0.1 eV, and their lifetimes, which would smooth peaks and dips, are left out.", "A reflectance is a flat surface's at normal incidence, and the colour is that of its mirror reflection in daylight. They and ε are means over polarisations. The film is free-standing and has that mean ε, and the sunlight is AM1.5G. The sphere is far smaller than the wavelength, and a value for a range is a mean over photon energy.", "The lowest plasmon is taken as the first energy at which ε₁ rises through zero with an ε₂ under 2, or under 5 if that zero is sharp. The strongest peak of energy loss can lie far higher. Over 8 eV ε₁ often grazes zero, so the plasmon can be many eV wide, and another zero could have counted. Its energy hasn't been tested against measurement."], "values": {"unscreened_plasma_energy_of_free_electrons_eV": 3.78, "polarisation_of_plasmon_and_onset": "none, as they are those of the mean ε", "lowest_plasmon_eV": 10.5, "interband_onset_eV": null, "reflectance_percent": {"450 nm": 54, "550 nm": 58, "633 nm": 60, "650 nm": 60}, "permittivity_at_633_nm": {"ε1": -4.5, "ε2": 23}, "interband_ε2": {"0.5 eV": 66, "0.75 eV": 61, "1 eV": 53, "1.25 eV": 43, "1.5 eV": 35, "2 eV": 23, "3 eV": 15, "5 eV": 5.9}, "plasmonic_quality_−ε1/ε2_at_633_nm": 0.19, "colour_CIELAB": {"L*": 81, "a*": 1, "b*": 4, "C*": 4}, "sunlight_absorbed_by_an_opaque_piece_percent": 37, "daylight_through_a_10_nm_film_percent": 22, "width_of_hyperbolic_range_eV": 0.0, "absorption_of_a_small_sphere_in_water_um2_per_um3": {"400 to 700 nm": 15, "700 to 1350 nm": 3.8}, "mean_interband_ε2_from_800_to_2500_nm": 51}, "structure": {"cell": {"a": 4.345, "c": 8.681}, "sites": [["Zr", "1a", 0, 0, 0], ["Zr", "1b", 0, 0, 0.5], ["Zr", "4i", 0, 0.5, 0.2505], ["Zn", "1c", 0.5, 0.5, 0], ["Ga", "1d", 0.5, 0.5, 0.5]], "relaxed_in": "r²SCAN", "starting_structure": "a guess, made by putting other elements into a known structure and scaling its cell"}, "ground_state": {"method": "r²SCAN", "program": "dft", "energy_above_hull_meV_per_atom": 35, "magnetic_order": "none"}, "notes_on_the_results": {"notes": ["The mean ε₁ first rises through zero at 0.62 eV, but with an ε₂ of 65 that is too damped to count as a plasmon. The lowest zero that is sharp, or has little loss, is the plasmon at 10.50 eV.", "Up to 8 eV, the mean ε₂ of the transitions between bands has a local peak of 8.0 at 7.1 eV. It is already over 1 at 0.3 eV, the lowest energy that is looked at, so no onset is given. A clear window, in which it stays under 1 just above the plasmon, is looked for only where the plasmon lies under 5 eV.", "The absorption of a small sphere of it in water has no strong, clear peak between 0.5 and 5 eV, but rises to 90 μm² per μm³ by 5 eV. The sphere's plasmon needs ε₁ near −3.5 and a small ε₂."]}, "run_times": {"this_property": ["r²SCAN single point with independent-particle optics (8 atoms, 384 k-points, 192-point k-mesh for the optics, 128 bands, k·p interpolation between the k-points): 85 s on 4 vCPUs (Intel Xeon)."]}}